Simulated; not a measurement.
{"formula": "MnSnF4", "space_group": "P-1", "property": "band gap", "method": {"name": "HSE06, without phonons or spin–orbit coupling, but for the values that name the coupling", "program": "dft", "known_error": "We have no test on such salts of divalent manganese, and in our tests on ten ionic halides without moments, to which it gave 4 to 6 eV, HSE06 was 1.1 to 2.6 eV narrower than the measured band gap."}, "notes": ["Whether the gap is direct is judged in the zone of the magnetic cell, which is twice as large as the crystal's primitive cell and folds its bands.", "Excitations within a partly filled d shell can absorb light far below this gap.", "That is with the moments along c, and is only an estimate, since a magnet's band edges may be other states in the two methods.", "The remaining notes are on the crystal's structure and ground state.", "r²SCAN+U can choose the wrong magnetic order, or give one to a crystal that really has none."], "values": {"band_gap_eV": 4.29, "gap_type": "direct", "least_direct_gap_eV": 4.29, "band_gap_with_spin_orbit_eV": 4.27, "sizes_of_the_largest_moments_within_atomic_spheres_μB": {"Mn": 4.26}}, "structure": {"cell": {"a": 5.192, "b": 5.552, "c": 6.847, "alpha": 71.22, "beta": 70.49, "gamma": 89.35}, "sites": [["Mn", "1a", 0, 0, 0], ["Mn", "1e", 0.5, 0.5, 0], ["Sn", "2i", 0.2253, 0.7336, 0.5615], ["F", "2i", 0.0246, 0.9883, 0.3095], ["F", "2i", 0.173, 0.4597, 0.3108], ["F", "2i", 0.2303, 0.3664, 0.8691], ["F", "2i", 0.3569, 0.8411, 0.8656]], "relaxed_in": "r²SCAN+U (U = 1.7 eV on Mn)", "starting_structure": "a calculated one from the Alexandria database"}, "ground_state": {"method": "r²SCAN+U", "program": "dft", "energy_above_hull_meV_per_atom": 16, "band_gap_eV": 3.41, "band_gap_with_spin_orbit_eV": 3.39, "magnetic_order": "antiferromagnetic"}, "notes_on_the_results": {"notes": ["The gap with spin–orbit coupling is HSE06's, less the 0.02 eV that the coupling takes from the gap in r²SCAN+U on this structure."]}, "run_times": {"this_property": ["HSE06 single point with band energies (24 atoms, 16 k-points, bands at 6 k-points, spin-polarised): 61 s on 16 vCPUs (AMD EPYC)."]}}